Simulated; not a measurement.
{"formula": "Cu10Mn2Fe3Sn5S20", "space_group": "I222", "property": "effective masses", "method": {"name": "r²SCAN without spin–orbit coupling or phonons, as the bare bands' conductivity masses, averaged over each edge's carriers at 300 K", "program": "The DFT code and BoltzTraP2 26.3.1", "known_error": "We have no test on magnets or on bands as narrow as its holes', whose masses depend strongly on the functional, and whose real carriers often hop as small polarons."}, "notes": ["A carrier's mass is the harmonic mean over directions.", "The distance to the next band is the least at one k-point, among the states within 0.1 eV of the edge.", "The moments are held in their order, which a real crystal may have lost at 300 K. Another order, even of nearly the same energy, can halve or double a heavy mass.", "The calculated cell is nearly 10 copies of a smaller one. That folds the bands, so the next band can be the same one, brought from another wavevector.", "The remaining notes are on the crystal's structure and ground state.", "r²SCAN can choose the wrong magnetic order, or give one to a crystal that really has none."], "caution": "Some of these results are doubtful; see the notes after them.", "values": {"electron_mass_mₑ": 2.7, "electron_masses_by_direction_mₑ": {"along a": 1.3, "along c": 3.6, "along b": 14}, "electron_density_of_states_mass_mₑ": 2.3, "effective_density_of_conduction_states_at_300_K_per_cm3": 8.7e+19, "distance_to_the_next_conduction_band_of_its_spin_eV": 0.0, "hole_mass_mₑ": 5.2, "hole_masses_by_direction_mₑ": {"along a": 2.8, "along c": 7.8, "along b": 12}, "hole_density_of_states_mass_mₑ": 5.0, "effective_density_of_valence_states_at_300_K_per_cm3": 2.8e+20, "distance_to_the_next_valence_band_of_its_spin_eV": 0.0}, "structure": {"cell": {"a": 5.461, "b": 10.699, "c": 27.311}, "sites": [["Cu", "4g", 0, 0.2492, 0], ["Cu", "8k", 0.0028, 0.2515, 0.5992], ["Cu", "8k", 0.0021, 0.2491, 0.1992], ["Mn", "4i", 0, 0, 0.3002], ["Fe", "2c", 0, 0, 0.5], ["Fe", "4i", 0, 0, 0.0995], ["Sn", "2b", 0.5, 0, 0], ["Sn", "4j", 0, 0.5, 0.0987], ["Sn", "4j", 0, 0.5, 0.3009], ["S", "8k", 0.2387, 0.1322, 0.5473], ["S", "8k", 0.2394, 0.1313, 0.9482], ["S", "8k", 0.2391, 0.1313, 0.1473], ["S", "8k", 0.247, 0.1354, 0.3503], ["S", "8k", 0.248, 0.1357, 0.7496]], "relaxed_in": "r²SCAN", "starting_structure": "a calculated one from the Materials Project"}, "ground_state": {"method": "r²SCAN", "program": "dft", "energy_above_hull_meV_per_atom": 16, "magnetic_order": "antiferromagnetic"}, "notes_on_the_results": {"notes": ["The gap of these bands, 0.74 eV, is well under HSE06's, 1.49, but HSE06 can overstate the gaps of such compounds, so either may be the nearer.", "The remaining notes are on the crystal's structure and ground state.", "Without a U, the gap in r²SCAN of a compound with moments on an open d shell can be several times too narrow."]}, "run_times": {"this_property": ["r²SCAN single point with band energies, 14 runs (80 atoms, 32 k-points, spin-polarised): from 4.1 min (bands at 13 k-points) to 41 min (bands at 108 k-points) on 16 vCPUs, summing to 3.5 h.", "BoltzTraP2, band interpolation and Boltzmann transport (80 atoms, 44 bands, 376 irreducible k-points): 12 s on 4 vCPUs (AMD EPYC).", "Together these used 56 vCPU-hours."]}}